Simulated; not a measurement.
{"formula": "BiBO3", "space_group": "R-3c", "property": "band gap", "method": {"name": "HSE06, without phonons or spin–orbit coupling, but for the values that name the coupling", "program": "dft", "known_error": "In our tests on 56 compounds of Tl, Pb or Bi, HSE06 without spin–orbit coupling missed the measured gap by 0.5 eV on average, and was usually too wide."}, "notes": ["The change that spin–orbit coupling makes to the gap is from HSE06 made self-consistent with it.", "In our tests on 16 gaps under 4 eV, HSE06 with the coupling was 0.2 eV narrower than measured on average, and it can be 1 eV narrower in an ionic crystal.", "Coordinates of k are in the reciprocal axes of the conventional cell."], "caution": "The crystal's structure or ground state is in some doubt; see the notes after the results.", "structure": {"cell": {"a": 5.116, "c": 17.255}, "sites": [["Bi", "6b", 0, 0, 0], ["B", "6a", 0, 0, 0.25], ["O", "18e", 0.2696, 0, 0.25]], "relaxed_in": "r²SCAN", "starting_structure": "a calculated one from the Open Quantum Materials Database"}, "values": {"band_gap_eV": 3.71, "gap_type": "indirect", "valence_top_at": "Γ", "conduction_bottom_at": "zone-boundary point k = (0, 0.5, 1)", "least_direct_gap_eV": 4.47, "least_direct_gap_at": "Γ", "band_gap_with_spin_orbit_eV": 2.98, "gap_type_with_spin_orbit": "direct, or nearly so", "least_direct_gap_with_spin_orbit_eV": 2.98}, "ground_state": {"method": "r²SCAN", "program": "dft", "energy_above_hull_meV_per_atom": 17, "band_gap_eV": 3.01, "band_gap_with_spin_orbit_eV": 2.32, "magnetic_order": "none"}, "notes_on_the_results": {"notes": ["The remaining notes are on the crystal's structure and ground state.", "Another structure of this formula, a measured one (COD 7209481) in space group P2_1/c, lies 17 meV per atom below the crystal."]}, "run_times": {"this_property": ["HSE06 single point with band energies (10 atoms, 50 k-points, bands at 2 k-points): 10 s on 16 vCPUs (AMD EPYC).", "HSE06 single point (10 atoms, 36 k-points): 5 s on 16 vCPUs (AMD EPYC).", "HSE06+SOC single point (10 atoms, 36 k-points): 25 s on 16 vCPUs (AMD EPYC).", "Together these used 11 vCPU-minutes."]}}